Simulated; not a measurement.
{"formula": "C15H13N5O2", "space_group": "Pc", "property": "orbital make-up of the electronic states", "method": {"name": "r²SCAN+rVV10, with Löwdin's projections of the states", "program": "our DFT code", "known_error": "In our tests on 61 crystals, our DFT code and VASP agreed within 0.05 eV on a centre and 1 point on a share nine times in ten, but another choice of orbitals often changes a share by 10 to 60% of itself, and typically moves a centre by 0.1 eV, or by 0.3 for an early metal's d and 0.7 for a metal's p."}, "notes": ["Our DFT code projects the states on free atoms' orbitals, made orthogonal by Löwdin's method, and our own script averages over energy, so counts and shares are approximate.", "A shell's centre is the mean energy of the middle 80% of its filled states, over all its element's atoms, and its marks are the means around their 10% and 90% points. Its count includes its share of the bonds, so a formally empty shell has one too.", "Energies are from the valence-band top, and states are counted down to −12 eV. A shell may have gaps between its marks, so its centre is a mean and needn't be a level. Weight in a distant band can pull a mark far out, and the centre too.", "The shares of the highest filled and the lowest empty state are means over any states that are degenerate with them. Those within 0.3 eV can differ, since a flatter band nearby can outweigh that state.", "The rest of the states lies in shells that aren't named, such as most elements' outer s, or in no orbital, as between the atoms.", "The remaining notes are on the crystal's structure and ground state.", "In a crystal of molecules, the gap in r²SCAN+rVV10 was typically 35 to 45% narrower than by G₀W₀ in our tests."], "caution": "Some of these results are doubtful; see the notes after them.", "structure": {"cell": {"a": 10.338, "b": 4.401, "c": 15.752, "beta": 106.68}, "sites": [["C", "2a", 0, 0.0106, 0], ["C", "2a", 0.0002, 0.1162, 0.1505], ["C", "2a", 0.055, 0.1588, 0.0807], ["C", "2a", 0.1849, 0.4641, 0.398], ["C", "2a", 0.1904, 0.3791, 0.8209], ["C", "2a", 0.2844, 0.2633, 0.4414], ["C", "2a", 0.2952, 0.417, 0.7837], ["C", "2a", 0.39, 0.2188, 0.4038], ["C", "2a", 0.3948, 0.3766, 0.3272], ["C", "2a", 0.5167, 0.2061, 0.159], ["C", "2a", 0.5733, 0.3734, 0.2466], ["C", "2a", 0.7259, 0.4465, 0.5481], ["C", "2a", 0.8347, 0.2322, 0.5601], ["C", "2a", 0.8914, 0.1823, 0.4904], ["C", "2a", 0.8905, 0.0779, 0.6411], ["H", "2a", 0.0422, 0.0431, 0.9453], ["H", "2a", 0.0408, 0.234, 0.2129], ["H", "2a", 0.1407, 0.31, 0.0893], ["H", "2a", 0.0994, 0.5017, 0.4235], ["H", "2a", 0.1093, 0.2236, 0.7901], ["H", "2a", 0.2822, 0.1442, 0.5011], ["H", "2a", 0.3006, 0.2915, 0.7256], ["H", "2a", 0.5432, 0.1767, 0.0336], ["H", "2a", 0.5572, 0.3825, 0.7363], ["H", "2a", 0.6816, 0.3301, 0.2718], ["H", "2a", 0.693, 0.4317, 0.9851], ["H", "2a", 0.7667, 0.2658, 0.6922], ["H", "2a", 0.8485, 0.3016, 0.4285], ["O", "2a", 0.4298, 0.0087, 0.1483], ["O", "2a", 0.841, 0.1156, 0.7108], ["N", "2a", 0.4999, 0.0309, 0.4282], ["N", "2a", 0.5108, 0.2756, 0.3124], ["N", "2a", 0.571, 0.0652, 0.3731], ["N", "2a", 0.5715, 0.2884, 0.0944], ["N", "2a", 0.671, 0.5011, 0.1107]], "relaxed_in": "r²SCAN+rVV10", "starting_structure": "a measured one from the Crystallography Open Database"}, "values": {"filled_shells": {"C 2p": {"electrons_per_atom": 2.8, "centre_eV": -5.34, "lower_mark_eV": -10.0, "upper_mark_eV": -1.2}, "H 1s": {"electrons_per_atom": 0.7, "centre_eV": -6.38, "lower_mark_eV": -10.5, "upper_mark_eV": -3.4}, "O 2p": {"electrons_per_atom": 4.7, "centre_eV": -4.28, "lower_mark_eV": -8.5, "upper_mark_eV": -1.1}, "N 2p": {"electrons_per_atom": 3.3, "centre_eV": -5.46, "lower_mark_eV": -10.9, "upper_mark_eV": -1.3}}, "shares_within_0.3_eV_of_the_valence_band_top_percent": {"C 2p": 56, "N 2p": 23, "O 2p": 19, "the rest": 1}, "shares_within_0.3_eV_of_the_conduction_band_bottom_percent": {"C 2p": 57, "N 2p": 34, "O 2p": 4, "H 1s": 1, "the rest": 3}, "shares_of_the_highest_filled_state_percent": {"C 2p": 48, "N 2p": 34, "O 2p": 16, "the rest": 1}, "shares_of_the_lowest_empty_state_percent": {"C 2p": 56, "N 2p": 35, "O 2p": 4, "H 1s": 1, "the rest": 4}}, "ground_state": {"method": "r²SCAN+rVV10", "program": "our DFT code", "energy_above_hull_meV_per_atom": 262, "magnetic_order": "none"}, "notes_on_the_results": {"notes": ["What a shell has below the lowest energy that is counted, as in the 2s bands of N, O and F, is left out, so its count can be short. That limit may run through a band here, so the marks and centres of C 2p, H 1s and N 2p may depend on it.", "The remaining notes are on the crystal's structure and ground state.", "Its volume ends 5% smaller than in the measured structure from which it began. The calculation leaves out thermal and zero-point expansion."]}, "run_times": {"this_property": ["Our DFT code, r²SCAN+rVV10 single point with density of states (70 atoms, 54 k-points, 312-point k-mesh for the density of states): 3.6 min on 16 vCPUs (AMD EPYC)."]}}